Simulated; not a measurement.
{"formula": "Y5Ge3", "space_group": "I4/mcm", "property": "plasma frequency and Fermi velocity", "method": {"name": "r²SCAN", "program": "The DFT code and BoltzTraP2 26.3.1", "known_error": "In our tests on 28 metals, its plasma frequencies missed the measured ones by 13% in the median and were mostly too high, most of all in the magnets Fe and FeSn, at 1.7 and 2.6 times the measured."}, "notes": ["BoltzTraP2 interpolated the bands from 338 irreducible k-points. The sums over the Fermi surface are at 300 K, without spin–orbit coupling. The plasma frequency is Drude's, unscreened. All electrons are taken to have one mean free path λ, which isn't calculated. Correlations that make electrons heavier are left out.", "These are the figures of the magnetic order that is given, and can change much with that order."], "caution": "The crystal's structure or ground state is in some doubt; see the notes after the results.", "values": {"plasma_frequency_eV": 1.65, "rms_fermi_velocity_1e5_m_per_s": 2.07, "resistivity_times_mean_free_path_1e-16_ohm_m2": 42.8, "lowest_plasma_frequency_eV": 1.65, "highest_plasma_frequency_eV": 1.66, "resistivity_times_mean_free_path_along_best_axis_1e-16_ohm_m2": 41.7, "resistivity_times_mean_free_path_along_worst_axis_1e-16_ohm_m2": 43.4, "spin_polarisation_of_current_percent": 11}, "structure": {"cell": {"a": 7.758, "c": 13.39}, "sites": [["Y", "4c", 0, 0, 0], ["Y", "16l", 0.1602, 0.6602, 0.1449], ["Ge", "4a", 0, 0, 0.25], ["Ge", "8h", 0.3564, 0.8564, 0]], "relaxed_in": "r²SCAN", "starting_structure": "a calculated one from the Alexandria database"}, "ground_state": {"method": "r²SCAN", "program": "dft", "energy_above_hull_meV_per_atom": 81, "magnetic_order": "ferromagnetic"}, "notes_on_the_results": {"notes": ["The plasma frequency is 1.65 eV in the ab plane and 1.66 along c, with a root mean square of 1.65.", "The resistivity times λ is 43.4 × 10⁻¹⁶ Ω m² in the ab plane and 41.7 along c, with a harmonic mean of 42.8.", "The mean plasma frequency is 1.23 eV for the majority spin and 1.10 eV for the minority spin, which add in squares. In these sums the two spins have 0.50 and 0.12 states per eV and atom, with root-mean-square velocities of 1.72 and 3.18 × 10⁵ m/s. With one relaxation time, the current's spin polarisation is 11%, in favour of the majority spin.", "The remaining notes are on the crystal's structure and ground state.", "The crystal lies 81 meV per atom above another structure of this formula, one from the Materials Project in space group P6_3/mcm.", "DFT often gives a metal weak moments that the real one lacks, so this one's may not be real."]}, "run_times": {"this_property": ["r²SCAN single point with band energies, 7 runs (16 atoms, 245 k-points, spin-polarised): from 31 s (bands at 27 k-points) to 2.1 min (bands at 320 k-points) on 16 vCPUs (AMD EPYC), summing to 8.8 min.", "BoltzTraP2, band interpolation and Boltzmann transport, 4 runs (16 atoms, 20 bands): from 6 s (66 irreducible k-points) to 9 s (338 irreducible k-points) on 4 vCPUs (Intel Xeon), summing to 28 s.", "Together these used 2.4 vCPU-hours."]}}